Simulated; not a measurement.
{"formula": "Ca4GeSe5", "space_group": "I4", "property": "piezoelectric response", "method": {"name": "r²SCAN+rVV10, from the Berry phases and stresses of strained cells, the Born charges and the vibrations at Γ, at 0 K, with the response to a field in r²SCAN", "program": "dft", "known_error": "In our tests of r²SCAN on three crystals like wurtzite, d₃₃ was 2 to 20% from the measured one, and a soft crystal's coefficients, or those whose electrons' and atoms' parts largely cancel, can be much further off."}, "notes": ["The coefficients are the independent ones of one domain, in Voigt's notation, with x along a and y in the plane of a and b. e is for a held strain, and d for a free crystal. Both change sign in the inverted crystal.", "The remaining notes are on the crystal's structure and ground state.", "The gap in r²SCAN+rVV10 is typically 20 to 30% too narrow, by our tests."], "structure": {"cell": {"a": 9.286, "c": 5.893}, "sites": [["Ca", "8c", 0.1008, 0.3004, 0], ["Ge", "2a", 0, 0, 0.4677], ["Se", "2a", 0, 0, 0.035], ["Se", "8c", 0.0987, 0.2963, 0.4988]], "relaxed_in": "r²SCAN+rVV10", "starting_structure": "a calculated one from the Alexandria database"}, "values": {"largest_longitudinal_e_C_per_m2": 0.48, "largest_longitudinal_d_pC_per_N": 8.2, "largest_shear_d_pC_per_N": 19.4, "size_of_hydrostatic_d_pC_per_N": 3.9, "largest_longitudinal_g_mV_m_per_N": 38.6, "largest_thickness_coupling_k2_percent": 1.3, "largest_shear_thickness_coupling_k2_percent": 3.1, "largest_clamped_film_e31f_C_per_m2": 0.55, "largest_harvesting_figure_GPa": 1.2, "e_C_per_m2": {"e14": 0.16, "e15": -0.47, "e31": -0.21, "e33": -0.19}, "d_pC_per_N": {"d14": 6.5, "d15": -19.4, "d31": -1.3, "d33": -1.2}, "elastic_constants_GPa": {"C11": 116, "C12": 26.5, "C13": 15.7, "C33": 115, "C44": 24.2, "C66": 36.4, "C16": -13.6}}, "ground_state": {"method": "r²SCAN+rVV10", "program": "dft", "energy_above_hull_meV_per_atom": 36, "magnetic_order": "none"}, "notes_on_the_results": {"notes": ["The longitudinal e is largest in size along any direction 51° from c, at −0.48 C/m². Of that, −0.01 comes from the electrons with the atoms held, and −0.47 from the atoms' shifts, to which the vibration at 60 cm⁻¹ (67% Ge and 29% Se, by kinetic energy) gives −0.35.", "A plate's most nearly longitudinal thickness vibration has a coupling k² of up to 1.3%, with the plate's normal along (x, y, z) = (−0.26, 0.69, 0.67). Along it, the static permittivity with the cell held is 23.0, and the stiffness against stretching is 85 GPa. A shear thickness vibration's k² is up to 3.1%, with the normal along any direction normal to c. Its motion is along (x, y, z) = (0.00, 0.00, 1.00) if the normal lies along x, with an e of 0.47 C/m² in size and a stiffness at zero field of 24.2 GPa. The static permittivity along that normal is 31.5.", "In a film that its substrate holds in the plane, the transverse coefficient e₃₁,f, which is the charge on its faces for a stretch in the plane, is up to 0.55 C/m² in size, with the film's normal along (x, y, z) = (−0.28, 0.85, 0.44). With that normal, e₃₁,f is +0.55 C/m² for a stretch along (x, y, z) = (−0.11, −0.49, 0.87), against −0.02 for one across that. Of the +0.55, +0.11 comes from the electrons with the atoms held, and +0.44 from the atoms' shifts, to which the vibration at 60 cm⁻¹ (67% Ge and 29% Se, by kinetic energy) gives +0.62. The harvesting figure e₃₁,f²/ε is up to 1.2 GPa, with the normal along (x, y, z) = (−0.18, 0.85, 0.50), where the film's relative permittivity is 27.2.", "In size, the largest longitudinal d is 8.2 pC/N, along any direction 53° from c. The largest voltage coefficient g of a plate with electrodes on its faces, which is d over the free crystal's permittivity, both along its normal, is 38.6 mV m/N, along any direction 44° from c. The largest shear coefficient of any cut is 19.4 pC/N in size, with the field along any direction normal to c, and the shear in a plane that contains the field. The hydrostatic coefficient, which is the polarisation that an equal pressure on all sides gives, is 3.9 pC/N in size. For a field along the polar axis, in whichever sense gives the larger result, the least of the three principal strain coefficients is 1.2 pC/N, so the crystal swells in every direction."]}, "run_times": {"this_property": ["r²SCAN+rVV10 finite-difference Γ-point phonons with their ground state (10 atoms, 81 k-points): 48 s on 16 vCPUs (AMD EPYC).", "r²SCAN DFPT permittivity and Born charges with their ground state (10 atoms, 81 k-points, 192-point k-mesh for the density and further k-points of its own for the field's response): 46 s on 16 vCPUs (AMD EPYC).", "r²SCAN+rVV10 single point with Berry-phase polarisation, 3 runs (10 atoms, 5×5×5 k-mesh): 35 to 40 s each on 4 vCPUs (Intel Xeon), summing to 1.9 min.", "r²SCAN+rVV10 single point with Berry-phase polarisation, 2 runs (10 atoms, 5×5×5 k-mesh): 15 to 27 s each on 16 vCPUs (Intel Xeon).", "Together these used 44 vCPU-minutes."]}}